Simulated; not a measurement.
{"formula": "SrCa2IrO5", "space_group": "Immm", "property": "relaxed structure and formation energy", "method": {"name": "r²SCAN", "program": "dft", "known_error": "On oxides and halides in our tests, it missed measured formation enthalpies by 0.07 eV per atom and volumes by 1% on average. Its competing phases and elements may have used any of our builds. Put on one zero, their energies agreed within 0.13 meV per atom in nine of ten, but about one magnetic run in fifty ended in another state."}, "notes": ["A learned potential took the relaxation's first steps, and DFT finished it. No distortion of lower symmetry was looked for, except any that an order of spins or orbitals brings, so the crystal may be unstable against one.", "The hull is built from a list of measured and predicted phases of these elements, in the same method. Most of those were relaxed by a learned potential and then loosely by DFT, which in a few left the potential's cell as it was.", "In our tests the cohesive energies of 22 transition metals missed by 0.4 eV per atom on average, and a compound carries its elements' errors in proportion.", "A label such as O1 counts that element's sites, in the structure's order.", "The formation energy is relative to fcc Sr (ferromagnetic in r²SCAN, unlike the real metal; the moments lower that metal by about 8 meV per Sr atom), fcc Ca, fcc Ir and O₂ molecules.", "Our list of phases has no other structure of this formula, so none was compared.", "Its gap is called direct or indirect in the zone of the magnetic cell, which is 4 times as large as the crystal's primitive cell and folds its bands.", "The calculation leaves out spin–orbit coupling, which may narrow its gap.", "r²SCAN can choose the wrong magnetic order, or give one to a crystal that really has none."], "caution": "Some of these results are doubtful; see the notes after them.", "structure": {"cell": {"a": 3.746, "b": 5.716, "c": 11.318}, "sites": [["Sr", "2a", 0, 0, 0], ["Ca", "4j", 0.5, 0, 0.2855], ["Ir", "2c", 0.5, 0.5, 0], ["O", "2d", 0.5, 0, 0.5], ["O", "8l", 0, 0.2425, 0.3669]], "relaxed_in": "r²SCAN", "before_relaxation": {"source": "a calculated one from the Alexandria database", "space_group": "Immm", "cell": {"a": 3.8, "b": 5.769, "c": 11.404}, "sites": [["Sr", "2a", 0, 0, 0], ["Ca", "4j", 0.5, 0, 0.2856], ["Ir", "2c", 0.5, 0.5, 0], ["O", "2d", 0.5, 0, 0.5], ["O", "8l", 0, 0.2429, 0.3667]]}}, "values": {"formation_energy_eV_per_atom": -2.423, "energy_above_hull_meV_per_atom": 52, "cohesive_energy_eV_per_atom": 5.46, "band_gap_eV": 0.21, "gap_is_direct": false, "least_direct_gap_eV": 0.24, "density_g_per_cm3": 6.03, "volume_Å3_per_atom": 13.46, "magnetic_order": "antiferromagnetic", "kind_of_order_is_decided_in_this_method": true, "net_moment_μB_per_formula_unit": 0.0, "dimensions_of_bonding": 3, "is_polar": false, "nearest_neighbours_Å": {"Ir–O": 1.87, "Ca–O": 2.27, "Sr–O": 2.82}, "neighbours": {"Sr": "10 O (8 at 2.82 and 2 at 2.86 Å)", "Ca": "7 O (2 at 2.27, 1 at 2.43 and 4 at 2.51 Å)", "Ir": "6 O (2 at 1.87 and 4 at 2.05 Å) [IrO₆ octahedron, angles 85 to 95°]", "O1": "2 Ir at 1.87 Å (180° apart), 2 Ca at 2.43 Å and 2 Sr at 2.86 Å", "O2": "1 Ir at 2.05 Å, 3 Ca (1 at 2.27 and 2 at 2.51 Å) and 2 Sr at 2.82 Å"}, "shortest_distances_of_other_pairs_Å": {"Ca–Ir": 3.07, "Sr–Ir": 3.42, "Ca–Ca": 3.51, "Sr–Ca": 3.73, "Sr–Sr": 3.75, "Ir–Ir": 3.75}, "lowest_mixture_of_other_formulas": [{"formula": "Sr2CaIrO6", "space_group": "P2_1/c", "share_of_atoms": 0.556, "formation_energy_eV_per_atom": -2.367, "structure_is_from": "the Materials Project"}, {"formula": "CaO", "space_group": "Fm-3m", "share_of_atoms": 0.254, "formation_energy_eV_per_atom": -3.219, "structure_is_from": "the Materials Project"}, {"formula": "Ca5Ir3O12", "space_group": "P-62m", "share_of_atoms": 0.159, "formation_energy_eV_per_atom": -2.159, "structure_is_from": "OQMD"}, {"formula": "Ir", "share_of_atoms": 0.032}], "energy_above_that_mixture_meV_per_atom": 52}, "notes_on_the_results": {"notes": ["Through its 10 O, Sr shares faces with 2 Sr, 4 Ca and 4 Ir, edges with 4 Ca, and corners with 2 Sr and 8 Ca. Through its 7 O, Ca shares faces with 2 Sr and 2 Ir, edges with 2 Sr and 6 Ca, and corners with 4 Sr, 1 Ca and 2 Ir. Through its 6 O, Ir shares faces with 4 Sr and 4 Ca, and corners with 4 Ca and 2 Ir (Ir–O–Ir 180°).", "Its bands and formation energy have no values with spin–orbit coupling, since the further runs for that didn't find the crystal's gap again, even without the coupling. In r²SCAN their gaps are 0.29 eV with it and 0.26 eV without it, on their own k-mesh.", "In r²SCAN, a gap as narrow as this crystal's is often half the real one, or less."]}, "run_times": {"relaxation_and_ground_state": ["The learned potential PET-MAD, first guess at the structure, which DFT may not use (9 atoms): 11 s on 4 vCPUs (Intel Xeon).", "r²SCAN single point, 9 runs (9 atoms): from 9 s (64 k-points, spin-polarised) to 19 s (288 k-points, spin-polarised, light settings) on 4 vCPUs (AMD EPYC), summing to 2.1 min.", "r²SCAN single point, 10 runs (spin-polarised): from 9 s (18 atoms, 144 k-points, light settings) to 26 s (36 atoms, 72 k-points, light settings) on 16 vCPUs, summing to 2.8 min.", "r²SCAN relaxation, 6 runs: from 8 s (9 atoms, 320 k-points, 3 steps) to 34 s (36 atoms, 50 k-points, spin-polarised, 5 steps) on 16 vCPUs (AMD EPYC), summing to 1.9 min.", "r²SCAN relaxation, 2 runs (36 atoms, spin-polarised, 5 steps): 2.6 min (50 k-points) and 8.6 min (108 k-points) on 32 vCPUs (AMD EPYC).", "r²SCAN single point, 2 runs (36 atoms, spin-polarised): 6.9 min (108 k-points) and 8.0 min (100 k-points) on 16 vCPUs (AMD EPYC).", "r²SCAN single point with band energies, 4 runs (36 atoms, spin-polarised): from 19 s (30 k-points, bands at 12 k-points) to 75 s (108 k-points, bands at 97 k-points) on 16 vCPUs (AMD EPYC), summing to 3.3 min.", "r²SCAN+SOC single point with band energies (36 atoms, 30 k-points, bands at 12 k-points): 65 s on 16 vCPUs (AMD EPYC).", "Together these used 13 vCPU-hours."]}}